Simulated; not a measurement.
{"formula": "MgNi3", "space_group": "R-3m", "property": "relaxed structure and formation energy", "method": {"name": "r²SCAN", "program": "dft", "known_error": "On magnetic metals in our tests, it missed measured formation enthalpies by 0.08 eV per atom and volumes by 2% on average. Its competing phases and elements may have used any of our builds. Put on one zero, their energies agreed within 0.13 meV per atom in nine of ten, but about one magnetic run in fifty ended in another state."}, "notes": ["A learned potential took the relaxation's first steps, and DFT finished it. No distortion of lower symmetry was looked for, except any that an order of spins or orbitals brings, so the crystal may be unstable against one.", "The hull is built from a list of measured and predicted phases of these elements, in the same method. Most of those were relaxed by a learned potential and then loosely by DFT, which in a few left the potential's cell as it was.", "In our tests the cohesive energies of 22 transition metals missed by 0.4 eV per atom on average, and a compound carries its elements' errors in proportion.", "The states at the Fermi level are averaged over about 0.1 eV.", "A label such as Mg1 counts that element's sites, in the structure's order.", "The formation energy is relative to hcp Mg and ferromagnetic fcc Ni.", "r²SCAN can give a metal moments that are too large, or that the real one lacks, and can choose the wrong order."], "caution": "Some of these results are doubtful; see the notes after them.", "structure": {"cell": {"a": 4.724, "c": 23.411}, "sites": [["Mg", "3a", 0, 0, 0], ["Mg", "6c", 0, 0, 0.142], ["Ni", "3b", 0, 0, 0.5], ["Ni", "6c", 0, 0, 0.3337], ["Ni", "18h", 0.1656, 0.8344, 0.2499]], "relaxed_in": "r²SCAN", "before_relaxation": {"source": "a calculated one from the Open Quantum Materials Database", "space_group": "R-3m", "cell": {"a": 4.752, "c": 23.515}, "sites": [["Mg", "3a", 0, 0, 0], ["Mg", "6c", 0, 0, 0.1413], ["Ni", "3b", 0, 0, 0.5], ["Ni", "6c", 0, 0, 0.3335], ["Ni", "18h", 0.1653, 0.8347, 0.2491]]}}, "values": {"formation_energy_eV_per_atom": -0.082, "energy_above_hull_meV_per_atom": 43, "cohesive_energy_eV_per_atom": 4.0, "band_gap_eV": 0.0, "states_at_fermi_level_per_eV_per_atom": 0.76, "unenhanced_sommerfeld_coefficient_mJ_per_K2_per_mol_of_atoms": 1.79, "density_g_per_cm3": 6.62, "volume_Å3_per_atom": 12.57, "magnetic_order": "ferromagnetic", "kind_of_order_is_decided_in_this_method": true, "net_moment_μB_per_formula_unit": 1.28, "dimensions_of_bonding": 3, "is_polar": false, "nearest_neighbours_Å": {"Ni–Ni": 2.35, "Mg–Ni": 2.73}, "neighbours": {"Mg1": "18 Ni (6 at 2.73 and 12 at 3.07 Å) and 2 Mg at 3.33 Å", "Mg2": "12 Ni (6 at 2.73, 3 at 2.79 and 3 at 2.86 Å) and 4 Mg (3 at 2.96 and 1 at 3.33 Å)", "Ni1": "6 Ni at 2.38 Å and 6 Mg at 2.79 Å [icosahedron]", "Ni2": "9 Ni (6 at 2.38 and 3 at 2.73 Å) and 3 Mg at 2.73 Å", "Ni3": "7 Ni (2 at 2.35 and 5 at 2.38 Å) and 5 Mg (2 at 2.73, 1 at 2.86 and 2 at 3.07 Å) [distorted icosahedron]"}, "lowest_mixture_of_other_formulas": [{"formula": "MgNi2", "space_group": "P6_3/mmc", "share_of_atoms": 0.75, "formation_energy_eV_per_atom": -0.167, "structure_is_from": "the Materials Project"}, {"formula": "Ni", "share_of_atoms": 0.25}], "energy_above_that_mixture_meV_per_atom": 43}, "notes_on_the_results": {"notes": ["Learned potentials relaxed some other structures of this formula and put them higher, and DFT didn't calculate them, so one may still be lower. The nearest are in space groups P6_3/mmc and Pm-3m, and are estimated to lie about 50 and 60 meV per atom higher.", "The relaxed crystal is itself among the listed phases, one built by analogy with a form of CaNi₃."]}, "run_times": {"relaxation_and_ground_state": ["The learned potential PET-OMat, first guess at the structure, which DFT may not use (12 atoms): 10 s on 4 vCPUs (AMD EPYC).", "r²SCAN single point, 9 runs (12 atoms): from 14 s (64 k-points, spin-polarised) to 89 s (338 k-points, spin-polarised, light settings) on 4 vCPUs (Intel Xeon), summing to 6.0 min.", "r²SCAN single point, 9 runs (spin-polarised): from 8 s (24 atoms, 169 k-points, light settings) to 35 s (24 atoms, 392 k-points) on 16 vCPUs, summing to 3.1 min.", "r²SCAN relaxation, 2 runs (spin-polarised): 11 s (12 atoms, 256 k-points, 5 steps) and 14 s (24 atoms, 128 k-points, 4 steps) on 16 vCPUs (AMD EPYC).", "r²SCAN single point with band energies (12 atoms, 784 k-points, bands at 154 k-points, spin-polarised): 33 s on 16 vCPUs (Intel Xeon).", "Together these used 90 vCPU-minutes."]}}